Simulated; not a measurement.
{"formula": "CaSnN2", "space_group": "I-42d", "property": "elastic stiffness", "method": {"name": "r²SCAN, from the stresses under strains of about 1% with the atoms relaxed, at 0 K", "program": "dft", "known_error": "In our tests of r²SCAN on semiconductors and insulators without moments, the bulk modulus was typically 6% from the measured one (167 crystals), and the shear modulus 4%, mostly too high (57)."}, "notes": ["The constants are the independent ones, in Voigt's notation, with x along a and y in the plane of a and b.", "The values leave out spin–orbit coupling.", "The remaining notes are on the crystal's structure and ground state.", "The gap in r²SCAN is typically 20 to 30% too narrow, by our tests."], "structure": {"cell": {"a": 5.647, "c": 7.919}, "sites": [["Ca", "4a", 0, 0, 0], ["Sn", "4b", 0, 0, 0.5], ["N", "8d", 0.2964, 0.25, 0.125]], "relaxed_in": "r²SCAN", "starting_structure": "a calculated one from the Alexandria database"}, "values": {"bulk_modulus_GPa": null, "shear_modulus_GPa": null, "young_modulus_GPa": null, "poisson_ratio": null, "elastically_stable": false, "elastic_constants_GPa": {"C11": 242, "C12": 68.5, "C13": 84.2, "C33": 71.4, "C44": 63.6, "C66": -3.9}, "density_g_per_cm3": 4.91}, "ground_state": {"method": "r²SCAN", "program": "dft", "energy_above_hull_meV_per_atom": 48, "magnetic_order": "none"}, "notes_on_the_results": {"notes": ["The crystal is mechanically unstable, and has no moduli: the strain ε₆ lowers its energy.", "The remaining notes are on the crystal's structure and ground state.", "The crystal lies 48 meV per atom above another structure of this formula, one from Alexandria in space group R-3m."]}, "run_times": {"this_property": ["r²SCAN relaxation in a fixed cell for the elastic constants, 5 runs (8 atoms, 5×5×5 k-mesh): from 5 s (1 step) to 15 s (4 steps) on 4 vCPUs (AMD EPYC), summing to 57 s."]}}